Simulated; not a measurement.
{"title": "The residual resistivity of Ru2Al3 (Os2Al3 type) with vacancies on sites of Ru, 6.0 for each 100 of all its sites, which is 15% of its Ru sites", "composition, at.%": {"Al": 63.8, "Ru": 36.2}, "the perfect crystal": "Ru2Al3 (Os2Al3 type), I4/mmm (139)", "series": ["The residual resistivity of Ru2Al3 (Os2Al3 type) with vacancies on sites of Ru", "The residual resistivity of Ru2Al3 (Os2Al3 type) with defects, about 6 for each 100 of all the crystal's sites", "The residual resistivity of aluminides with vacancies on sites of the other element, about 6 for each 100 of all the crystal's sites"], "method": "The Kubo–Greenwood formula, summed by our own script on the levels and velocities of plane-wave PAW DFT in VASP 6.6.1, in r²SCAN, PBEsol and LDA, all on structures that PBEsol relaxed at 400 eV on 2×2×2 k-points. Each method has one self-consistent run on each cell, on 8 other inequivalent k-points, at 400 eV, with a Gaussian smearing of 0.1 eV and the PBE PAW datasets Al and Ru. The runs have no spin, and no moments were tried. A periodic cell conducts perfectly by itself, so each one's conductivity, as a mean over directions, was summed with an added scattering rate η of 0.1 to 0.5 eV (a Lorentzian's half width), and fitted to 1/(ρ + aη) + cη. The result is the cells' mean ρ, and the extrapolation is our own. The atoms are at rest, so it leaves out phonons, as well as grain boundaries, surfaces, spin–orbit coupling and localisation beyond the cell.", "structures found by": "Three supercells of different shapes each had 120 Al and 80 Ru sites. In each, 12 random Ru atoms were taken out. Each cell was shaken and relaxed on the learned potential PET-MAD, and PBEsol then relaxed its atoms and its cell. The disorder is frozen in, and wasn't annealed. We didn't calculate whether the crystal would hold so much, or would hold it in this form, so a real film may instead have other defects, clusters or a second phase.", "our tests": "We compared about 680 of our results with about 3 defects for each 100 sites, in PBEsol, with the dilute limit by another method and program, which they needn't match exactly. In hosts with ample carriers, about 530 defects with no spin gave a median of 0.99 times that limit, with four fifths between 0.78 and 1.22 times, and all between 0.3 and 2.5. Another 70 weak scatterers, whose limit is under 5 µΩ·cm, gave 0.8 to 2.3 times, and 34 that were run with spin 0.2 to 1.9. In semimetals and other hosts with few carriers, 46 gave 0.1 to 3.3 times. That leaves out the cases that we call unresolved and ten whose guests lay in another place, and no larger amount was compared. The functionals share these errors, so their spread is no bound on them.", "lab check": "This method narrowly passed its lab check on crystals. r²SCAN (or PBEsol, for three with moments) was off by a factor of 1.32 on average, where our limit for passing is 1.35, against the measured residual resistivities of 21 crystals with 2 to 26% of vacancies or solutes. It gave 0.6 to 1.3 times the measured value, but 3.5 times for one nitride whose perfect crystal is unstable. It put in the right order all ten pairs that differ only in amount, and whose measured values differ by over 20%. None had interstitials or exchanged atoms, and none was of NiAl, TiN, Ru, Mo, Rh or Ir.", "results": {"r²SCAN": {"the residual resistivity, in µΩ·cm": 117, "the same from each cell alone, µΩ·cm": [130, 109, 113], "the same from η of 0.2 to 0.6 eV, µΩ·cm": 125, "the same for the perfect crystal, which should give zero, µΩ·cm": 1.3, "states at the Fermi level, per eV and atom": 0.3, "the perfect crystal's states there": 0.24}, "PBEsol": {"the residual resistivity, in µΩ·cm": 115, "the same from each cell alone, µΩ·cm": [131, 107, 107], "the same from η of 0.2 to 0.6 eV, µΩ·cm": 123, "the same for the perfect crystal, which should give zero, µΩ·cm": 1.5, "states at the Fermi level, per eV and atom": 0.33, "the perfect crystal's states there": 0.26}, "LDA": {"the residual resistivity, in µΩ·cm": 114, "the same from each cell alone, µΩ·cm": [131, 106, 105], "the same from η of 0.2 to 0.6 eV, µΩ·cm": 122, "the same for the perfect crystal, which should give zero, µΩ·cm": 1.5, "states at the Fermi level, per eV and atom": 0.33, "the perfect crystal's states there": 0.26}}, "the methods' range, as % of their mean": 3, "the resistivity over the number of defects for each 100 of all the sites, µΩ·cm": {"r²SCAN": 20, "PBEsol": 19, "LDA": 19}, "each element's rough share of the states at the Fermi level within the atoms' spheres, in r²SCAN, %": {"Al": 12, "Ru": 88}, "the relaxed cells, in PBEsol": {"density, g/cm³": 6.28, "the perfect crystal's density, g/cm³": 6.97, "swelling over the perfect crystal with as many sites, % by volume (unsure by 0.5 points or more)": -0.8, "the largest principal strain of any cell against the perfect crystal, at equal volumes, % (unsure by up to 2 points)": 1.3, "rms move of the atoms from their sites, Å": 0.09, "shortest and typical distance from an atom of the first element to the nearest of the second, Å": {"Ru–Ru": [2.9, 3.0], "Ru–Al": [2.44, 2.48], "Al–Al": [2.63, 2.69]}}, "the first cell": {"vectors, Å": [[12.192, -6.117, -0.001], [-6.078, -12.199, -0.012], [-0.004, -0.011, -14.368]], "atoms, Å": [["Al", 4.59, -16.83, -7.15], ["Al", 4.56, -16.74, -9.94], ["Al", 4.59, -16.82, -4.4], ["Al", -1.49, -13.71, -7.15], ["Al", -1.54, -13.77, -9.87], ["Al", -1.47, -13.7, -4.39], ["Al", 1.52, -13.73, -7.19], ["Al", 1.55, -13.79, -9.95], ["Al", 1.57, -13.68, -4.39], ["Al", 3.05, -15.29, -0.1], ["Al", 3.05, -15.28, -2.83], ["Al", 3.21, -15.13, -11.82], ["Al", 4.6, -13.73, -7.16], ["Al", 4.45, -13.91, -9.78], ["Al", 4.57, -13.69, -4.39], ["Al", 6.11, -15.25, -0.05], ["Al", 6.09, -15.27, -2.82], ["Al", 6.07, -15.25, -11.64], ["Al", 7.62, -13.69, -7.17], ["Al", 7.7, -13.86, -9.93], ["Al", 7.58, -13.7, -4.39], ["Al", -4.56, -10.72, -7.16], ["Al", -4.5, -10.65, -9.97], ["Al", -4.57, -10.68, -4.4], ["Al", -3.01, -12.16, -0.05], ["Al", -3.04, -12.2, -2.81], ["Al", -2.98, -12.25, -11.64], ["Al", -1.52, -10.72, -7.2], ["Al", -1.56, -10.63, -9.96], ["Al", -1.49, -10.66, -4.38], ["Al", 0.06, -12.13, -0.08], ["Al", 0.12, -12.1, -2.79], ["Al", -0.07, -12.29, -11.63], ["Al", 1.52, -10.7, -7.26], ["Al", 1.51, -10.71, -10.05], ["Al", 1.68, -10.53, -4.61], ["Al", 3.11, -12.25, -14.33], ["Al", 3.07, -12.05, -2.75], ["Al", 3.08, -12.33, -11.6], ["Al", 4.6, -10.74, -7.32], ["Al", 4.56, -10.73, -10.05], ["Al", 4.53, -10.51, -4.62], ["Al", 6.07, -12.2, -14.36], ["Al", 6.02, -12.1, -2.76], ["Al", 6.05, -12.36, -11.59], ["Al", 7.61, -10.71, -7.21], ["Al", 7.63, -10.71, -10.02], ["Al", 7.55, -10.64, -4.44], ["Al", -3.05, -9.16, -0.06], ["Al", -3.05, -9.12, -2.81], ["Al", -3.01, -9.16, -11.73], ["Al", -1.55, -7.61, -7.18], ["Al", -1.53, -7.68, -9.96], ["Al", -1.5, -7.64, -4.39], ["Al", 0.03, -9.19, -0.01], ["Al", 0.11, -9.14, -2.77], ["Al", 0.06, -9.09, -11.66], ["Al", 1.53, -7.63, -7.2], ["Al", 1.51, -7.54, -9.88], ["Al", 1.64, -7.79, -4.57], ["Al", 3.06, -9.16, -14.24], ["Al", 3.0, -9.21, -2.55], ["Al", 2.96, -9.06, -11.6], ["Al", 4.61, -7.62, -7.24], ["Al", 4.55, -7.56, -10.01], ["Al", 4.53, -7.78, -4.42], ["Al", 6.11, -9.2, -14.29], ["Al", 5.89, -9.28, -2.56], ["Al", 6.11, -9.12, -11.55], ["Al", 7.6, -7.64, -7.18], ["Al", 7.69, -7.62, -9.97], ["Al", 7.53, -7.74, -4.42], ["Al", 9.14, -9.2, -14.37], ["Al", 9.12, -9.19, -2.8], ["Al", 9.23, -9.11, -11.65], ["Al", 10.68, -7.64, -7.15], ["Al", 10.68, -7.66, -9.84], ["Al", 10.65, -7.66, -4.4], ["Al", 9.14, -12.2, -0.03], ["Al", 9.14, -12.21, -2.8], ["Al", -3.03, -6.15, -11.58], ["Al", -1.52, -4.6, -7.15], ["Al", -1.5, -4.57, -9.99], ["Al", -1.51, -4.6, -4.37], ["Al", 0.0, -6.07, -0.06], ["Al", 0.08, -6.19, -2.77], ["Al", 0.1, -6.11, -11.67], ["Al", 1.52, -4.61, -7.12], ["Al", 1.51, -4.61, -9.86], ["Al", 1.56, -4.61, -4.37], ["Al", 3.04, -6.04, -0.01], ["Al", 3.02, -6.23, -2.73], ["Al", 2.92, -6.08, -11.66], ["Al", 4.61, -4.59, -7.16], ["Al", 4.54, -4.57, -9.98], ["Al", 4.57, -4.6, -4.36], ["Al", 6.13, -6.09, -14.36], ["Al", 6.04, -6.19, -2.78], ["Al", 6.15, -6.07, -11.54], ["Al", 7.6, -4.62, -7.16], ["Al", 7.73, -4.48, -9.95], ["Al", 7.58, -4.63, -4.39], ["Al", 9.11, -6.12, -0.03], ["Al", 9.1, -6.15, -2.81], ["Al", 9.23, -6.15, -11.62], ["Al", 0.01, -3.1, -0.01], ["Al", 0.01, -3.06, -2.79], ["Al", 0.0, -3.05, -11.69], ["Al", 1.52, -1.52, -7.16], ["Al", 1.52, -1.56, -9.98], ["Al", 1.54, -1.54, -4.4], ["Al", 3.06, -3.08, -14.37], ["Al", 3.07, -3.04, -2.78], ["Al", 3.04, -3.06, -11.69], ["Al", 6.1, -3.09, -0.04], ["Al", 0.04, -15.25, -2.81], ["Al", -0.02, -15.21, -11.63], ["Al", 6.12, -18.3, -0.06], ["Al", 0.01, -0.02, -2.79], ["Al", 12.14, -6.16, -11.6], ["Ru", 4.61, -16.82, -12.94], ["Ru", 4.58, -16.8, -1.54], ["Ru", -1.47, -13.7, -1.54], ["Ru", 1.5, -13.73, -12.95], ["Ru", 1.58, -13.69, -1.53], ["Ru", 3.06, -15.27, -5.65], ["Ru", 4.55, -13.71, -1.56], ["Ru", 6.1, -15.26, -5.68], ["Ru", 6.14, -15.3, -8.64], ["Ru", 7.62, -13.76, -12.91], ["Ru", 7.58, -13.71, -1.54], ["Ru", -4.57, -10.71, -12.89], ["Ru", -4.56, -10.67, -1.56], ["Ru", -3.02, -12.19, -5.66], ["Ru", -3.05, -12.21, -8.69], ["Ru", -1.49, -10.69, -12.92], ["Ru", -1.49, -10.66, -1.57], ["Ru", 0.06, -12.16, -5.64], ["Ru", 0.0, -12.21, -8.71], ["Ru", 1.55, -10.71, -12.87], ["Ru", 3.08, -12.19, -5.76], ["Ru", 3.03, -12.21, -8.72], ["Ru", 4.56, -10.69, -12.77], ["Ru", 6.07, -12.16, -5.69], ["Ru", 6.09, -12.28, -8.76], ["Ru", 7.6, -10.71, -12.81], ["Ru", 7.61, -10.69, -1.5], ["Ru", -3.06, -9.15, -5.66], ["Ru", -1.47, -7.61, -12.93], ["Ru", -1.48, -7.66, -1.52], ["Ru", -0.03, -9.16, -5.78], ["Ru", 0.03, -9.16, -8.71], ["Ru", 3.06, -9.15, -8.74], ["Ru", 4.55, -7.59, -12.82], ["Ru", 4.51, -7.66, -1.35], ["Ru", 6.09, -9.17, -8.76], ["Ru", 7.64, -7.63, -12.85], ["Ru", 7.58, -7.68, -1.5], ["Ru", 9.13, -9.18, -5.66], ["Ru", 9.13, -9.18, -8.65], ["Ru", 10.65, -7.65, -1.52], ["Ru", 9.13, -12.22, -5.66], ["Ru", -3.04, -6.12, -8.73], ["Ru", -1.52, -4.6, -12.86], ["Ru", -1.5, -4.58, -1.53], ["Ru", 0.04, -6.14, -5.62], ["Ru", -0.04, -6.11, -8.63], ["Ru", 1.54, -4.61, -1.52], ["Ru", 3.08, -6.16, -5.66], ["Ru", 3.07, -6.1, -8.62], ["Ru", 4.58, -4.59, -12.85], ["Ru", 4.57, -4.58, -1.51], ["Ru", 6.05, -6.18, -5.64], ["Ru", 6.13, -6.09, -8.73], ["Ru", 7.67, -4.55, -12.85], ["Ru", 7.6, -4.61, -1.56], ["Ru", 9.11, -6.14, -5.65], ["Ru", 9.16, -6.08, -8.67], ["Ru", 0.01, -3.07, -5.63], ["Ru", 0.01, -3.07, -8.64], ["Ru", 1.52, -1.53, -12.89], ["Ru", 1.54, -1.55, -1.46], ["Ru", 3.07, -3.06, -5.64], ["Ru", 3.03, -3.08, -8.62], ["Ru", 0.04, -15.25, -5.65], ["Ru", 0.03, -15.27, -8.68], ["Ru", 0.0, -0.03, -5.63], ["Ru", -6.06, -12.18, -8.7]]}, "run_times": ["relaxations with the learned potential PET-MAD, and not DFT, 4 runs (188 to 200 atoms): 20 to 32 s each on 4 vCPUs (AMD EPYC, Intel Xeon).", "PBEsol relaxation, in VASP, 4 runs (188 to 200 atoms): 386 to 1,131 s each on 32 vCPUs (AMD EPYC, Intel Xeon).", "r²SCAN single point with optical matrix elements, in VASP, 6 runs (188 to 200 atoms): 910 to 1,759 s each on 32 vCPUs (AMD EPYC, Intel Xeon).", "PBEsol single point with optical matrix elements, in VASP, 6 runs (188 to 200 atoms): 976 to 1,473 s each on 32 vCPUs (AMD EPYC).", "LDA single point with optical matrix elements, in VASP, 6 runs (188 to 200 atoms): 733 to 1,237 s each on 32 vCPUs (AMD EPYC)."]}